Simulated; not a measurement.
{"formula": "Na3Ag2Cl6", "space_group": "R-3m", "property": "relaxed structure and formation energy", "method": {"name": "r²SCAN+rVV10", "program": "dft", "known_error": "On layered crystals in our tests, it missed measured formation enthalpies by 0.08 eV per atom and volumes by 1.9% on average. Its competing phases and elements may have used any of our builds. Put on one zero, their energies agreed within 0.13 meV per atom in nine of ten, but about one magnetic run in fifty ended in another state."}, "notes": ["The hull is built from a list of measured and predicted phases of these elements, in the same method. Most of those were relaxed by a learned potential and then loosely by DFT, which in a few left the potential's cell as it was.", "In our tests the cohesive energies of 22 transition metals missed by 0.4 eV per atom on average, and a compound carries its elements' errors in proportion.", "The states at the Fermi level are averaged over about 0.1 eV.", "A label such as Na1 counts that element's sites, in the structure's order.", "The formation energy is relative to bcc Na, fcc Ag and Cl₂ molecules.", "Our list of phases has no other structure of this formula, so none was compared.", "Without a U, r²SCAN+rVV10 can turn an insulating oxide or halide with moments into a metal.", "r²SCAN+rVV10 can give a metal moments that are too large, or that the real one lacks, and can choose the wrong order."], "caution": "Some of these results are doubtful; see the notes after them.", "values": {"formation_energy_eV_per_atom": -1.416, "energy_above_hull_meV_per_atom": 46, "cohesive_energy_eV_per_atom": 3.02, "band_gap_eV": 0.0, "states_at_fermi_level_per_eV_per_atom": 0.63, "unenhanced_sommerfeld_coefficient_mJ_per_K2_per_mol_of_atoms": 1.48, "density_g_per_cm3": 3.43, "volume_Å3_per_atom": 21.88, "magnetic_order": "ferromagnetic", "kind_of_order_is_decided_in_this_method": false, "net_moment_μB_per_formula_unit": 1.0, "dimensions_of_bonding": 2, "is_polar": false, "nearest_neighbours_Å": {"Ag–Cl": 2.55, "Na–Cl": 2.77}, "neighbours": {"Na1": "6 Cl at 2.78 Å [NaCl₆ octahedron]", "Na2": "6 Cl (3 at 2.77 and 3 at 2.78 Å) [NaCl₆ octahedron]", "Ag": "6 Cl (3 at 2.55 and 3 at 2.85 Å) [AgCl₆ octahedron, uneven bonds, angles 85 to 101°]", "Cl1": "3 Na at 2.77 Å and 3 Ag at 2.85 Å", "Cl2": "3 Ag at 2.55 Å", "Cl3": "6 Na at 2.78 Å"}, "shortest_distances_of_other_pairs_Å": {"Na–Na": 3.93, "Ag–Ag": 3.93}, "lowest_mixture_of_other_formulas": [{"formula": "NaCl", "space_group": "Fm-3m", "share_of_atoms": 0.545, "formation_energy_eV_per_atom": -2.147, "structure_is_from": "the Materials Project"}, {"formula": "Ag3Cl5", "space_group": "C2/m", "share_of_atoms": 0.242, "formation_energy_eV_per_atom": -0.621, "structure_is_by_analogy": true}, {"formula": "Ag3Cl4", "space_group": "P-1", "share_of_atoms": 0.212, "formation_energy_eV_per_atom": -0.66, "structure_is_by_analogy": true}], "energy_above_that_mixture_meV_per_atom": 46}, "structure": {"cell": {"a": 3.928, "c": 54.03}, "sites": [["Na", "3a", 0, 0, 0], ["Na", "6c", 0, 0, 0.2738], ["Ag", "6c", 0, 0, 0.4543], ["Cl", "6c", 0, 0, 0.0891], ["Cl", "6c", 0, 0, 0.1909], ["Cl", "6c", 0, 0, 0.3631]], "relaxed_in": "r²SCAN+rVV10", "before_relaxation": {"source": "a calculated one from the Alexandria database", "space_group": "R-3m", "cell": {"a": 4.013, "c": 56.986}, "sites": [["Na", "3a", 0, 0, 0], ["Na", "6c", 0, 0, 0.2757], ["Ag", "6c", 0, 0, 0.4506], ["Cl", "6c", 0, 0, 0.0863], ["Cl", "6c", 0, 0, 0.1965], ["Cl", "6c", 0, 0, 0.3621]]}}, "notes_on_the_results": {"notes": ["DFT reaches this structure both by itself and after a learned potential has taken the relaxation's first steps. No distortion of lower symmetry was looked for, except any that an order of spins or orbitals brings, so the crystal may be unstable against one.", "Through its 6 Cl, Na1 shares edges with 12 Na, and corners with 6 Na (Na–Cl–Na 180°). Through its 6 Cl, Na2 shares edges with 9 Na and 3 Ag, and corners with 3 Na (Na–Cl–Na 180°) and 3 Ag. Through its 6 Cl, Ag shares edges with 3 Na and 6 Ag, and corners with 3 Na.", "The strongest bonds, judged by their lengths, form layers, and the shortest contact between those is Cl–Cl at 3.47 Å.", "The magnetic order is undecided, since the lowest states are too close to rank with confidence.", "The Ag ions lie on a symmetry axis and, by a rough count from the net moment, may have their d level partly filled. Uniform strains that split it led to no clearly lower state, but no run started from a Jahn–Teller distortion that alternates from ion to ion. So r²SCAN+rVV10 could have missed a gap that needs such a distortion, or an order of the orbitals or charges."]}, "run_times": {"relaxation_and_ground_state": ["The learned potential PET-MAD, first guess at the structure, which DFT may not use (11 atoms): 12 s on 4 vCPUs (AMD EPYC).", "r²SCAN+rVV10 single point, 14 runs: from 4 s (11 atoms, 100 k-points, light settings) to 49 s (44 atoms, 32 k-points, spin-polarised, light settings) on 4 vCPUs, summing to 3.1 min.", "r²SCAN+rVV10 single point, 4 runs (22 atoms, spin-polarised, light settings): from 8 s to 12 s (both of those: 64 k-points) on 16 vCPUs, summing to 39 s.", "r²SCAN+rVV10 relaxation, 3 runs (spin-polarised): from 11 s (11 atoms, 400 k-points, 2 steps) to 18 s (11 atoms, 196 k-points, 7 steps) on 16 vCPUs (AMD EPYC), summing to 41 s.", "r²SCAN+rVV10 relaxation, 2 runs (11 atoms, spin-polarised): 20 s (64 k-points, 6 steps) and 29 s (392 k-points, 2 steps) on 4 vCPUs (Intel Xeon).", "r²SCAN+rVV10 single point with band energies, 2 runs (11 atoms, 392 k-points, spin-polarised): 24 s (bands at 3 k-points) and 38 s (bands at 148 k-points) on 4 vCPUs (Intel Xeon 6975P-C).", "Together these used 42 vCPU-minutes."]}}